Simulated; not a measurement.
{"property": "capture of carriers at a defect's level", "host": "wurtzite AlN", "formula": "AlN", "space_group": "P6_3mc", "defect": "an interstitial N", "symbol": "N_i", "level": "(+2/+1)", "series": ["Capture at the levels of N_i in wurtzite AlN", "Capture at the (+2/+1) level of N_i in wurtzite AlN, alone and with a neighbouring defect", "Capture at the (+2/+1) level of interstitials in wurtzite AlN", "Capture at the (+2/+1) level of interstitial N, in several hosts"], "method": "Every value is calculated by DFT, and not measured, in our plane-wave PAW DFT code. Each is under its method's name: the screened hybrid HSE06; DD-r²SCAN, which is r²SCAN with a share of 1/ε∞ = 0.236 of unscreened exact exchange; the middle-range hybrid HISS; or plain r²SCAN, whose gap is too narrow. The cell has 160 sites, on r²SCAN's lattice, with one mean-value k-point and smooth cutoffs centred on 480 eV (HSE06 and HISS) and 510 eV (DD-r²SCAN and r²SCAN). Each charge's start came from a search of many sites, shapes and spins in r²SCAN and HSE06, on an earlier build. HSE06 relaxed those starts. To find two states that a downhill path joins, one charge's structure is then given the other charge and relaxed. Each method relaxed both states at those spins, and followed each along the line through the minima, with closed shells kept unpolarised. Lower electronic states were searched for at both minima's structures, and not at the other points. The points take a looser SCF tolerance than the default, which moved a test's energy by under 0.2 meV. Where the carrier leaves its orbital on the defect, the difference of the two curves is extended as a straight line. Levels have Kumagai and Oba's correction (Phys. Rev. B 89, 195205), and count from that method's own band edges. The ions beyond the cell are added, as a second vibration that a point charge displaces, to the relaxation energies, Huang–Rhys factors, light, barriers and cross-sections. Cross-sections follow Alkauskas, Yan and Van de Walle (Phys. Rev. B 90, 075202), on each method's anharmonic curves. All take HSE06's electron–phonon coupling with the bands within 26 meV of the edge, uncorrected for the cell's charge, and a point charge's Sommerfeld factor at HSE06's harmonic mean mass. That analysis is by our own code. There is no spin–orbit coupling, dispersion term, vibrational entropy or narrowing of the gap by vibrations.", "lab_check": {"result": "This kind missed most of the marks that were set before it was compared with measurements. Only its levels passed. The figures are HSE06's, mostly for Si, Ge and GaN, and no gate oxide or silicon nitride was checked.", "levels": "Passed in HSE06 and DD-r²SCAN, and missed in the other two. 55 of 57 were found, and missed by 0.13 eV on average (10% of the gap), and by up to 0.67. DD-r²SCAN's missed by 0.13, HISS's by 0.18 and r²SCAN's by 0.28. Differences within a host missed by 0.14 eV, which is 90% of their mean size, though those over 0.2 eV had the right sign in 93% of pairs. The only three in oxides (Ga₂O₃ and ZnO) were all about 0.4 eV too shallow (34 to 71% of their depth). HSE06's gaps of GaN and AlN are 8% too narrow, and the other hybrids' 5 to 16% too wide. Oxides' gaps may be further off.", "relaxation_energies": "Missed. 20 were too large by 0.17 eV on average (53% of the measured mean), as an offset and not a factor, and the other hybrids' were larger still. In GaN about 0.07 eV of that comes from how the measured ones are defined. Changes within a host were good to 28%, and those over 0.1 eV had the right sign in 96% of pairs. Ten phonon energies were 37% too low, largely as they leave out the ions beyond the cell.", "light": "Missed. All 16 energies were too low, by 0.45 eV on average (17%; DD-r²SCAN's missed by 12% and HISS's by 11%) and by up to 1.3 in ZnO, though changes over 0.2 eV within a host all had the right sign. Ten widths in GaN were within 11% on average, but their order was unreliable.", "cross_sections": "Missed badly. 30 of 44 got a value. The 16 that release under three times their relaxation energy were off by a median factor of 10, and by up to 10⁵. The other 14 were off by a median factor of about 6,000, and by up to 10¹⁰ or more, nearly all too low, as were all 7 at attractive centres.", "barriers": "Missed. The cross-sections' own had a value for only 11, which missed by 0.02 eV on average, or as much as their size. Of the 16 classical barriers on the curves, 8 were under 0.1 eV, and the rest were 0.12 to 2.3 eV. So a high barrier or a small cross-section here doesn't show that the real capture is slow."}, "known_error": "A random sample, of 69 levels of 25 defects, was repeated in HSE06 in a cell about twice as large, at one k-point. In gaps over 2 eV the levels moved by 0.3% of the gap on average, the relaxation energies by 1.5% of their mean and the barriers by 5% of theirs. In narrower gaps those were 1.3%, 7% and 27%, the last mostly in a few cases. Cross-sections typically moved under twofold, but at worst by over 10⁵ (in Ge). By the later, fuller set of those repeats, about one in nine distances between the minima, and one in seven Huang–Rhys factors, moved by 10% or more. Searching 26 crossings in all coordinates changed their barriers by about 20% of their mean, and lowered 5 by over 0.1 eV. In a small cell, VASP's HSE06 repeated 172 sums of the two relaxation energies to 0.3% of their mean in the wider gaps, and to 0.5% in the narrower. In one more it ended in another electronic state, and was 55% higher. A barrier that rests on an extended curve is rough. Searching 61 defects again, with three times the random moves, found a lower state at 7 of their 183 stable charges (4%).", "definitions": "Q is the mass-weighted distance along the straight line from the higher charge's minimum (x = 0) to the lower's (x = 1). A charge's relaxation energy is its energy at the other's structure above its own minimum. Its phonon energy is from the cell's curvature along Q about that minimum, and its Huang–Rhys factor counts the phonons in its relaxation. A barrier on the curves is the least classical energy at which the two states meet, with the carrier at its band's edge. Tunnelling or a crossing off the line can make a real activation energy far lower, and a repulsive centre's field adds to it. Marcus's is (released − λ)²/4λ, for the mean relaxation energy λ, where the two are within twofold. A capture is inverted if it releases more than the final charge's relaxation energy. Light's energies are vertical ones, between the level and that band's edge. They're given where they lie in the gap and both charges keep the carrier on the defect, and don't show that it glows. A width is at half height, for a Gaussian. It takes one vibration along the line for all those in the cell, and so is narrower than they would give wherever soft and stiff ones both take part. A cross-section is for direct capture by many phonons alone, into one final structure, and is the coefficient over √(3kT/m), with the density-of-states mass. It leaves out capture through excited or hydrogen-like states, other vibrations, Auger capture and light, so a real one can be far larger. The carrier is taken to be in its band, though many oxides trap holes by themselves. A host's atom between the sites, with an empty site beside it, has sometimes just swung aside by about 1 Å, with its bonds whole. A small v is a vacancy.", "notes_with_values_in_HSE06_unless_they_name_another_method": ["Some of these results are doubtful; see the notes after them."], "band_gap_eV": {"HSE06": 5.59, "DD-r²SCAN": 6.65, "HISS": 6.62, "r²SCAN": 4.91}, "level_above_valence_band_eV": {"HSE06": 0.52, "DD-r²SCAN": 0.82, "HISS": 0.8, "r²SCAN": -0.02}, "distance_between_the_minima_u½Å": {"HSE06": 2.41, "DD-r²SCAN": 2.5, "HISS": 2.68, "r²SCAN": 1.69}, "longest_move_of_an_atom_Å": {"HSE06": 0.33, "DD-r²SCAN": 0.35, "HISS": 0.36, "r²SCAN": 0.24}, "part_of_each_relaxation_energy_from_ions_beyond_the_cell_eV": 0.2, "states": [{"charge": 2, "net_spin_μB": 1, "structure_in_HSE06": "One N lies 0.63 Å from a 4-fold site of N, with 1 N at 1.17 Å and 1 Al at 1.93 Å. Of the host's other atoms, these have drawn together: N–Al from 3.08 to 2.23 Å. Of the host's other atoms, these have drawn apart: Al–N from 1.90 to 2.84 Å and N–Al from 1.89 to 2.78 Å.", "relaxation_is_a_rough_one_from_an_extended_curve_in": "r²SCAN", "relaxation_energy_eV": {"HSE06": 0.99, "DD-r²SCAN": 1.07, "HISS": 1.24, "r²SCAN": 0.72}, "phonon_energy_meV": {"HSE06": 32, "DD-r²SCAN": 33, "HISS": 33, "r²SCAN": 38}, "Huang_Rhys_factor": {"HSE06": 26.0, "DD-r²SCAN": 28.0, "HISS": 33.0, "r²SCAN": 16.0}}, {"charge": 1, "net_spin_μB": 2, "structure_in_HSE06": "One N lies 0.64 Å from a 4-fold site of N, with 1 N at 1.26 Å and 2 Al at 1.90 to 1.92 Å. Of the host's other atoms, these have drawn apart: Al–N from 1.90 to 2.69 Å and N–Al from 1.89 to 2.62 Å.", "relaxation_energy_eV": {"HSE06": 1.58, "DD-r²SCAN": 1.7, "HISS": 1.86, "r²SCAN": 1.1}, "phonon_energy_meV": {"HSE06": 59, "DD-r²SCAN": 61, "HISS": 64, "r²SCAN": 57}, "Huang_Rhys_factor": {"HSE06": 25.0, "DD-r²SCAN": 26.0, "HISS": 28.0, "r²SCAN": 18.0}}], "electron_capture": {"reaction": "N_i(+2) + e⁻ → N_i(+1)", "centre": "attractive", "energy_released_eV": {"HSE06": 5.07, "DD-r²SCAN": 5.83, "HISS": 5.82, "r²SCAN": 4.93}, "barrier_on_the_curves_eV": {"HSE06": "over 2.5", "DD-r²SCAN": "over 2.5", "HISS": "not found, as the level stops moving", "r²SCAN": "over 2.5"}, "Marcus's_barrier_eV": {"HSE06": "over 2.5", "DD-r²SCAN": "over 2.5", "HISS": "over 2.5", "r²SCAN": "over 2.5"}, "emitted_light_eV": {"HSE06": 3.49, "DD-r²SCAN": 4.13, "HISS": 3.96, "r²SCAN": 3.83}, "its_width_at_0_K_eV": {"HSE06": 0.62, "DD-r²SCAN": 0.63, "HISS": 0.59, "r²SCAN": 0.65}, "doubts_on_the_cross_section": "In HSE06 the capture releases over three times its relaxation energy, where one vibration gives far too little, and other routes usually take over. An attractive centre often captures much faster through its hydrogen-like states.", "direct_multiphonon_cross_section_at_300_K_cm²": {"HSE06": "under 1e-24", "DD-r²SCAN": "under 1e-24", "r²SCAN": "under 1e-24"}, "in_HSE06": {"coupling_eV_per_u½Å": 0.04, "coupling_taken_at": "N_i(+1)", "Sommerfeld_factor_at_300_K": 22.0}}, "hole_capture": {"reaction": "N_i(+1) + h⁺ → N_i(+2)", "centre": "repulsive", "energy_released_eV": {"HSE06": 0.52, "DD-r²SCAN": 0.82, "HISS": 0.8, "r²SCAN": -0.02}, "barrier_on_the_curves_eV": {"HSE06": 0.08, "DD-r²SCAN": 0.02, "HISS": 0.06}, "Marcus's_barrier_eV": {"HSE06": 0.11, "DD-r²SCAN": 0.06, "HISS": 0.09, "r²SCAN": 0.24}, "absorbed_light_that_frees_the_carrier_eV": {"HSE06": 2.1, "DD-r²SCAN": 2.52, "HISS": 2.66, "r²SCAN": 1.08}, "doubts_on_the_cross_section": "The coupling along the line is very weak, as it is where symmetry forbids it, so other vibrations, or a band just past the edge, may carry the capture. With the coupling at N_i(+1) instead, HSE06 gives 6.6e-23 cm².", "direct_multiphonon_cross_section_at_300_K_cm²": {"HSE06": 1.1e-20, "DD-r²SCAN": 8.2e-20, "HISS": 2.8e-20, "r²SCAN": 1.1e-23}, "its_range_among_the_hybrids_in_decades": 0.9, "in_HSE06": {"coupling_eV_per_u½Å": 0.0028, "coupling_taken_at": "N_i(+2)", "Sommerfeld_factor_at_300_K": 0.0011, "coefficient_at_300_K_cm³_per_s": 1e-13, "cross_section_cm²": {"150 K": 9.5e-22, "450 K": 4e-20}, "its_activation_energy_near_300_K_eV": 0.09}}, "agreement_between_methods": {"the_level_lies": {"in the gap's lower half": "HSE06, DD-r²SCAN and HISS", "outside the gap": "r²SCAN"}, "the_lower_barrier_on_the_curves_is": {"the hole's": "HSE06, DD-r²SCAN and r²SCAN"}, "the_electron's_capture_is": {"inverted": "HSE06, DD-r²SCAN, HISS and r²SCAN"}, "the_hole's_capture_is": {"not inverted": "HSE06, DD-r²SCAN, HISS and r²SCAN"}, "range_of_λ_among_the_hybrids_as_percent_of_its_mean": 19}, "atoms_in_HSE06": {"orbital_that_takes_the_carrier": "By Löwdin's projections at x = 0.5 and one k-point, which can make like atoms differ, it has 44% on N2 (mostly p) and 28% on N1 (mostly p), and 2% on the half of the atoms that is furthest from the defect.", "bonds_and_near_distances_that_change_most_Å_from_+2_to_+1": ["Al2–N1 2.393 → 1.917", "N3–Al2 2.229 → 2.661", "N2–Al3 1.994 → 1.889", "N2–N1 1.174 → 1.261", "N3–Al5 2.009 → 1.930", "Al4–N2 1.955 → 1.889"], "columns": "atom | place at x = 0, in Å from the defect's middle | move to x = 1, in Å | moments at x = 0 and 1, in μB | Bader charges likewise", "nearest_atoms": ["N1 | 0.00 0.00 0.00 | 0.17 -0.05 -0.14 | 0.49 0.76 | -0.48 -0.90", "N2 | 0.19 -1.06 0.46 | -0.02 0.00 0.15 | 0.27 0.72 | -0.67 -0.96", "Al1 | 0.18 1.68 0.95 | -0.01 -0.13 -0.06 | 0.03 0.06 | 2.48 2.48", "Al2 | 0.16 -0.53 -2.33 | 0.01 0.06 0.32 | 0.01 0.06 | 2.48 2.49", "Al3 | -1.65 -1.67 0.96 | 0.06 0.03 0.04 | 0.03 0.05 | 2.48 2.48", "Al4 | 1.98 -1.64 0.99 | -0.05 0.01 0.01 | 0.04 0.05 | 2.48 2.48", "N3 | 0.16 -0.54 -4.56 | 0.00 0.01 -0.11 | 0.00 0.00 | -2.51 -2.49", "Al5 | 0.17 -0.55 -6.57 | 0.00 0.00 -0.03 | 0.00 0.00 | 2.48 2.48"]}, "curves_in_HSE06": {"columns": "x | Q in u½Å | the cell's energy in eV above its own minimum, of N_i(+2) | of N_i(+1). Brackets mark a point that the curve leaves out, as one charge's electrons are changing their state there or before it, and a dash one that wasn't obtained.", "points": ["-1.39 | -3.34 | 2.683 | 5.649", "-1.13 | -2.71 | 1.479 | 4.330", "-0.84 | -2.01 | 0.681 | 3.319", "-0.45 | -1.08 | 0.163 | 2.342", "0.00 | 0.00 | 0.000 | 1.382", "0.25 | 0.60 | 0.043 | 0.886", "0.50 | 1.20 | 0.175 | 0.450", "0.75 | 1.80 | 0.411 | 0.129", "1.00 | 2.41 | 0.787 | 0.000", "1.27 | 3.05 | (1.387) | 0.200", "1.46 | 3.50 | – | 0.636", "1.65 | 3.97 | – | 1.441", "1.83 | 4.41 | – | 2.650"]}, "host_crystal": {"primitive_cell_Å": ["3.1071 0.0000 0.0000", "-1.5536 2.6908 0.0000", "0.0000 0.0000 4.9789"], "supercell_matrix": [[-4, 0, 0], [1, -2, 2], [2, 5, 0]], "nearest_image_Å": 12.4, "means_over_directions_in_r²SCAN": {"optical_permittivity": 4.24, "static_permittivity": 8.23, "mean_longitudinal_optical_phonon_meV": 113}, "masses_of_one_band_and_valley_in_HSE06": {"electron": {"density_of_states": 0.3, "harmonic_mean": 0.3}, "hole": {"density_of_states": 1.6, "harmonic_mean": 0.64}}}, "notes_on_the_results": {"notes_with_values_in_HSE06_unless_they_name_another_method": ["In HISS the level stops moving along the line before it reaches the conduction band. An excited state, which an extended curve may follow, or other motions could still take it there, so this doesn't show that electrons are captured slowly.", "In r²SCAN the level lies outside the gap, so one of the two charges would give up its carrier to a band."]}, "run_times": ["HSE06 relaxation and search for lower electronic states in our DFT code, 3 runs (161 atoms): 17 to 21 s each on one H100.", "HSE06 in our DFT code: both charges' relaxations, the points of both curves, and the searches for lower electronic states (161 atoms): 147 s on one H100.", "HSE06 relaxation of the perfect supercell, and band edges in the primitive cell, in our DFT code (160 atoms): 16 s on one H200.", "HSE06 electron–phonon couplings with the band edges in our DFT code (161 atoms): 101 s on one H100.", "DD-r²SCAN in our DFT code: both charges' relaxations, the points of both curves, and the searches for lower electronic states (161 atoms): 172 s on one H100.", "DD-r²SCAN relaxation of the perfect supercell, and band edges in the primitive cell, in our DFT code (160 atoms): 17 s on one H200.", "HISS in our DFT code: both charges' relaxations, the points of both curves, and the searches for lower electronic states (161 atoms): 178 s on one H100.", "HISS relaxation of the perfect supercell, and band edges in the primitive cell, in our DFT code (160 atoms): 34 s on one H200.", "r²SCAN in our DFT code: both charges' relaxations, the points of both curves, and the searches for lower electronic states (161 atoms): 655 s on 32 vCPUs (AMD EPYC 9755).", "r²SCAN relaxation of the perfect supercell, and band edges in the primitive cell, in our DFT code (160 atoms): 12 s on one H200."]}